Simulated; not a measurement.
{"formula": "GdCo3Ga2", "space_group": "P6/mmm", "property": "magnetic ground state among collinear orders", "method": {"name": "r²SCAN", "program": "dft", "known_error": "On metals of V to Ni other than oxides and halides in our tests, it told rightly whether a magnet has a net moment or is an antiferromagnet in 82 of 96, made strong magnets' net moments 14% too large on average, and gave moments to 13 of 22 that have no magnetic order. Its competing phases and elements may have used any of our builds. Put on one zero, their energies agreed within 0.13 meV per atom in nine of ten, but about one magnetic run in fifty ended in another state."}, "notes": ["The moments are spins alone, and a site's is that within a sphere whose radius is about 0.4 of its atom's shortest bond.", "A label such as Gd1 counts that element's sites, in the structure's order.", "The polarisation is averaged over about 0.1 eV.", "Moments that are too large can reverse the polarisation's sign, as they do in iron.", "r²SCAN puts the magnetic metals Cr, Fe and Co too low in energy beside many of their compounds, so one that has been made can seem unstable, most of all where that element is among its competing phases.", "In our tests r²SCAN made most magnetic metals' net moments too large, a few by over half. A weak moment can be several times too large, and even a large one may not be real."], "caution": "Some of these results are doubtful; see the notes after them.", "values": {"magnetic_order": "ferrimagnetic", "kind_of_order_is_decided_in_this_method": false, "net_moment_μB_per_formula_unit": 3.93, "magnetisation_T": 0.51, "site_moments_μB": {"Gd1": 7.2, "Gd2": 7.22, "Co1": -1.76, "Co2": -1.17, "Ga": 0.04}, "spin_polarisation_at_fermi_level_percent": 31, "list_of_orders": [{"order": "the ground state's order (spins opposed in none of the Co1–Co1 pairs at 3.96 Å, none of the Gd2–Gd2 pairs at 5.09 Å, none of the Gd1–Gd2 pairs at 5.46 Å and all of the Co2–Gd1 pairs at 2.80 Å)", "energy_meV_per_magnetic_atom": -40}, {"order": "spins opposed in all of the Co1–Co1 pairs at 3.96 Å, all of the Gd2–Gd2 pairs at 5.09 Å, half of the Gd1–Gd2 pairs at 5.46 Å and all of the Co2–Gd1 pairs at 2.80 Å", "energy_meV_per_magnetic_atom": -37}, {"order": "spins opposed in all of the Co1–Co1 pairs at 3.96 Å, none of the Gd2–Gd2 pairs at 5.09 Å, half of the Gd1–Gd2 pairs at 5.46 Å and all of the Co2–Gd1 pairs at 2.80 Å", "energy_meV_per_magnetic_atom": -37}, {"order": "parallel spins", "energy_meV_per_magnetic_atom": 0}]}, "structure": {"cell": {"a": 8.815, "c": 4}, "sites": [["Gd", "1a", 0, 0, 0], ["Gd", "2d", "1/3", "2/3", 0.5], ["Co", "3f", 0.5, 0, 0], ["Co", "6l", 0.1849, 0.3698, 0], ["Ga", "6k", 0.3077, 0, 0.5]], "relaxed_in": "r²SCAN", "starting_structure": "a calculated one from the Open Quantum Materials Database"}, "ground_state": {"method": "r²SCAN", "program": "dft", "energy_above_hull_meV_per_atom": 81}, "notes_on_the_results": {"notes": ["By their coarse meshes of k-points, the list's energies can be several meV off.", "Another structure of this formula, one built by analogy with a form of TbCo₃Ga₂, in space group P-62m, lies 17 meV per atom below the crystal.", "The magnetic order is undecided, since the lowest states are too close to rank with confidence. One of them has opposed spins and no net moment, and the values are for another. Spins are parallel out to 2.42 Å, and opposed in all of the Co2–Gd1 pairs at 2.82 Å and in all of the Co2–Gd2 pairs at 3.02 Å.", "This is the lowest state found from 62 collinear starts. The list's distances and energies, per Gd or Co atom, are from rougher runs with fewer k-points, on the structure relaxed from parallel spins. With the two compared states relaxed and with the full k-points, this state lies 42 meV per Gd or Co atom below parallel spins. The list leaves out further states, from −25 up.", "By our own fit to the orders' energies, the couplings compete. So a non-collinear order, which this search leaves out, may be lower."]}}